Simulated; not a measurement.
{"formula": "C17H17BrClNO3", "space_group": "P-1", "property": "spin–orbit splittings at the band edges", "method": {"name": "r²SCAN with spin–orbit coupling", "program": "dft", "known_error": "In our tests on 11 semiconductors with no atom heavier than tellurium, r²SCAN's split-off energies were typically 5% under the measured ones (in Carrier and Wei, arXiv:cond-mat/0403409), while its gaps are usually too narrow, and its spin splittings have had only one test against measurement (Sakano et al., arXiv:1205.3005)."}, "notes": ["The bands, and so the gap, were made self-consistent with spin–orbit coupling, with no atom moved.", "The crystal has an inversion, which with time reversal keeps every level twofold, so no band's spins are split.", "Coordinates of k are in the reciprocal axes of the conventional cell.", "The remaining notes are on the crystal's structure and ground state.", "In a crystal of molecules, the gap in r²SCAN+rVV10 was typically 35 to 45% narrower than by G₀W₀ in our tests."], "values": {"r²SCAN_gap_without_the_coupling_eV": 2.96, "r²SCAN_gap_with_the_coupling_eV": 2.96, "valence_top_at": "zone-boundary point k = (0.5, 0.5, 0.5)", "conduction_bottom_at": "zone-boundary point k = (0, 0, 0.5)", "valence_spin_splitting_meV": 0, "valence_spin_splitting_coefficient_α_eV_Å": 0, "conduction_spin_splitting_meV": 0, "conduction_spin_splitting_coefficient_α_eV_Å": 0}, "structure": {"cell": {"a": 8.66, "b": 9.673, "c": 10.779, "alpha": 83.92, "beta": 76.06, "gamma": 65.79}, "sites": [["C", "2i", -0.0174, 0.3246, 0.4838], ["C", "2i", 0.0393, 0.7329, 1.0006], ["C", "2i", 0.0455, 0.7961, 0.4248], ["C", "2i", 0.1116, 0.5937, 0.0593], ["C", "2i", 0.1261, 0.7637, 0.8818], ["C", "2i", 0.2713, 0.4859, 1.0016], ["C", "2i", 0.2847, 0.6547, 0.8198], ["C", "2i", 0.3272, 0.7572, 0.4429], ["C", "2i", 0.3188, 0.1213, 0.1975], ["C", "2i", 0.3571, 0.5168, 0.8832], ["C", "2i", 0.3554, 0.8255, 0.65], ["C", "2i", 0.3567, 0.0491, 0.7493], ["C", "2i", 0.3972, 0.1878, 0.2562], ["C", "2i", 0.4049, 0.9686, 0.1663], ["C", "2i", 0.4315, 0.812, 0.5049], ["C", "2i", 0.4328, 0.118, 0.8083], ["C", "2i", 0.4402, 0.8966, 0.7162], ["H", "2i", 0.0732, 0.1022, 0.5698], ["H", "2i", 0.0843, 0.182, 0.9538], ["H", "2i", 0.0138, 0.2874, 0.3854], ["H", "2i", 0.092, 0.3438, 0.4996], ["H", "2i", 0.0669, 0.8734, 0.8381], ["H", "2i", 0.132, 0.5692, 0.5027], ["H", "2i", 0.0995, 0.7569, 0.3264], ["H", "2i", 0.1929, 0.1878, 0.1756], ["H", "2i", 0.2186, 0.9011, 0.6612], ["H", "2i", 0.2304, 0.1172, 0.7283], ["H", "2i", 0.3301, 0.3787, 0.0488], ["H", "2i", 0.3301, 0.3069, 0.2808], ["H", "2i", 0.3662, 0.2368, 0.8335], ["H", "2i", 0.3892, 0.3691, 0.5749], ["H", "2i", 0.4851, 0.5922, 0.6658], ["H", "2i", 0.4202, 0.9245, 0.4659], ["H", "2i", 0.4826, 0.4334, 0.8387], ["O", "2i", 0.162, 0.8501, 0.4627], ["O", "2i", 0.3929, 0.6394, 0.3837], ["O", "2i", 0.394, 0.2917, 0.5214], ["N", "2i", 0.3679, 0.6765, 0.6972], ["Br", "2i", 0.2974, 0.8777, 0.0855], ["Cl", "2i", 0.0027, 0.5536, 0.208]], "relaxed_in": "r²SCAN+rVV10", "starting_structure": "a measured one from the Crystallography Open Database"}, "ground_state": {"method": "r²SCAN+rVV10", "program": "dft", "energy_above_hull_meV_per_atom": 232, "magnetic_order": "none"}, "notes_on_the_results": {"notes": ["Without the coupling, neither edge is a threefold level that lies clear of the other bands, so no split-off energy is given.", "The remaining notes are on the crystal's structure and ground state.", "Its volume ends 7% smaller than in the measured structure from which it began. The calculation leaves out thermal and zero-point expansion."]}, "run_times": {"this_property": ["r²SCAN single point, 2 runs (80 atoms): 9 s (18 k-points) and 17 s (60 k-points) on 16 vCPUs (AMD EPYC).", "r²SCAN single point with band energies, 2 runs (80 atoms, 18 k-points): 19 s (bands at 45 k-points) and 32 s (bands at 66 k-points) on 16 vCPUs (AMD EPYC).", "r²SCAN+SOC single point with band energies (80 atoms, 18 k-points, with a search for the band edges over many further k-points): 28 s on 16 vCPUs (AMD EPYC).", "Together these used 28 vCPU-minutes."]}}